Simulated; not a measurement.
{"formula": "VRh3", "space_group": "P6_3/mmc", "property": "relaxed structure and formation energy", "method": {"name": "r²SCAN", "program": "dft", "known_error": "On alloys and other crystals with few anions or none in our tests, it missed measured formation enthalpies by 0.05 eV per atom and volumes by 1.5% on average. Its competing phases and elements may have used any of our builds. Put on one zero, their energies agreed within 0.13 meV per atom in nine of ten, but about one magnetic run in fifty ended in another state."}, "notes": ["A learned potential took the relaxation's first steps, and DFT finished it. No distortion of lower symmetry was looked for, except any that an order of spins or orbitals brings, so the crystal may be unstable against one.", "The hull is built from a list of measured and predicted phases of these elements, in the same method. Most of those were relaxed by a learned potential and then loosely by DFT, which in a few left the potential's cell as it was.", "In our tests the cohesive energies of 22 transition metals missed by 0.4 eV per atom on average, and a compound carries its elements' errors in proportion.", "The states at the Fermi level are averaged over about 0.1 eV.", "The formation energy is relative to bcc V and fcc Rh.", "The relaxed crystal is itself among the listed phases, one from the Materials Project."], "structure": {"cell": {"a": 5.379, "c": 4.281}, "sites": [["V", "2c", "1/3", "2/3", 0.25], ["Rh", "6h", 0.8324, 0.6648, 0.25]], "relaxed_in": "r²SCAN", "before_relaxation": {"source": "a calculated one from the Materials Project", "space_group": "P6_3/mmc", "cell": {"a": 5.389, "c": 4.286}, "sites": [["V", "2c", "1/3", "2/3", 0.25], ["Rh", "6h", 0.8328, 0.6656, 0.25]]}}, "values": {"formation_energy_eV_per_atom": -0.424, "energy_above_hull_meV_per_atom": 0, "cohesive_energy_eV_per_atom": 5.67, "band_gap_eV": 0.0, "states_at_fermi_level_per_eV_per_atom": 0.58, "unenhanced_sommerfeld_coefficient_mJ_per_K2_per_mol_of_atoms": 1.36, "density_g_per_cm3": 11.13, "volume_Å3_per_atom": 13.41, "magnetic_order": "none", "dimensions_of_bonding": 3, "is_polar": false, "nearest_neighbours_Å": {"V–Rh": 2.64}, "neighbours": {"V": "12 Rh (6 at 2.64 and 6 at 2.69 Å) [anticuboctahedron]", "Rh": "4 V (2 at 2.64 and 2 at 2.69 Å) and 8 Rh (4 at 2.65, 2 at 2.68 and 2 at 2.70 Å) [anticuboctahedron]"}, "shortest_distances_of_other_pairs_Å": {"V–V": 3.77}, "lowest_mixture_of_other_formulas": [{"formula": "V3Rh7", "space_group": "C2/m", "share_of_atoms": 0.625, "formation_energy_eV_per_atom": -0.403, "structure_is_from": "Alexandria"}, {"formula": "VRh5", "space_group": "Cmmm", "share_of_atoms": 0.375, "formation_energy_eV_per_atom": -0.291, "structure_is_from": "OQMD"}], "energy_above_that_mixture_meV_per_atom": -63}, "measured": ["Measured on VRh3 (Pm-3m): volume 13.55 Å³/atom (diffraction)."], "notes_on_the_results": {"notes": ["Another structure of this formula, a measured one (COD 1523066) in space group Pm-3m, lies 9 meV per atom above the crystal.", "No lower state came from starting with parallel or opposed spins."]}, "run_times": {"relaxation_and_ground_state": ["The learned potential PET-OMat, first guess at the structure, which DFT may not use (8 atoms): 8 s on 4 vCPUs (AMD EPYC).", "r²SCAN single point, 8 runs (8 atoms): from 7 s (392 k-points, light settings) to 16 s (392 k-points, spin-polarised, light settings) on 4 vCPUs (AMD EPYC), summing to 85 s.", "r²SCAN single point, 4 runs (16 atoms, spin-polarised, light settings): from 13 s (196 k-points) to 20 s (192 k-points) on 16 vCPUs (AMD EPYC), summing to 64 s.", "r²SCAN relaxation (8 atoms, 441 k-points, 6 steps): 14 s on 4 vCPUs (AMD EPYC).", "r²SCAN relaxation (8 atoms, 972 k-points, 4 steps): 11 s on 16 vCPUs (AMD EPYC).", "r²SCAN single point with band energies (8 atoms, 576 k-points, bands at 166 k-points): 18 s on 4 vCPUs (AMD EPYC).", "Together these used 28 vCPU-minutes."]}}